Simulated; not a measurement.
{"formula": "Cs2CdCrS4", "space_group": "Fddd", "property": "refractive index and optical absorption", "method": {"name": "r²SCAN+rVV10 by independent particles, moved to HSE06's gap, without excitons, local fields, phonons or spin–orbit coupling", "program": "dft", "known_error": "We have no test on magnets, and in our tests on 54 other crystals with direct gaps over 1.2 eV, it missed the refractive index measured below the gap by 3% on average."}, "notes": ["In a magnet one shift for all transitions is crude, and those within an ion's own shell, which colour many such crystals, are missing.", "HSE06 can open a false gap in a magnetic chalcogenide, pnictide or intermetallic compound of V, Cr, Fe, Co or Ni that is really a metal, or make a real gap far too wide: in one of our tests three times the measured one.", "The onsets share the error of HSE06's gap. In our tests on 44 magnetic insulators of 3d metals, HSE06 missed the measured gap, mostly an edge of absorption, by 0.7 eV on average, and was usually too wide.", "The remaining notes are on the crystal's structure and ground state.", "Without a U, the gap in r²SCAN+rVV10 of a compound with moments on an open d shell can be several times too narrow.", "r²SCAN+rVV10 can choose the wrong magnetic order, or give one to a crystal that really has none."], "caution": "Some of these results are doubtful; see the notes after them.", "values": {"refractive_index_at_long_wavelengths": 2.11, "electronic_permittivity": 4.45, "refractive_index_at_589_nm": 2.3, "refractive_index_at_589_nm_by_polarisation": {"along a": 2.35, "along b": 2.27, "along c": 2.27}, "birefringence_at_long_wavelengths": 0.115, "birefringence_at_589_nm": 0.093, "abbe_number": null, "onset_of_direct_absorption_at_1_per_μm_eV": 2.38, "onset_above_band_gap_eV": 0.01, "onset_of_direct_absorption_at_10_per_μm_eV": 2.52, "direct_absorption_at_589_nm_per_μm": 0, "efficiency_of_an_ideal_solar_cell_0.5_μm_thick_by_direct_absorption_percent": 14.5}, "structure": {"origin_choice": 2, "cell": {"a": 5.992, "b": 13.643, "c": 24.238}, "sites": [["Cs", "16g", 0.125, 0.125, 0.3014], ["Cd", "8a", 0.125, 0.125, 0.125], ["Cr", "8b", 0.125, 0.125, 0.625], ["S", "32h", 0.0854, 0.2807, 0.8227]], "relaxed_in": "r²SCAN+rVV10", "starting_structure": "a calculated one from the Alexandria database"}, "ground_state": {"method": "r²SCAN+rVV10", "program": "dft", "energy_above_hull_meV_per_atom": 77, "magnetic_order": "antiferromagnetic"}, "notes_on_the_results": {"notes": ["Every transition is moved up by 1.08 eV, which makes the least direct gap 2.38 eV, as in HSE06. That is also its band gap.", "The transition across r²SCAN+rVV10's least direct gap is weak: its Kane energy 2|p|²/m is 0.14 eV, as a mean over polarisations (0.01 along a, 0.28 along b and 0.15 along c). That is summed over the 2 transitions within about 0.03 eV of the lowest. The first transition at that point whose mean Kane energy is 1 eV or more lies 2.17 eV higher.", "Some polarisation reaches 1 per μm at 2.38 eV, and at 2.56 eV all of them do, a spread of 0.18 eV. By axis, it is first reached at 2.55 eV along a, 2.38 eV along b and 2.38 eV along c.", "Up to 9 eV, the mean ε₂, smoothed by 0.1 eV, has 6 peaks, of which the lowest in energy and the most prominent are 1.6 at 2.6 eV, 2.9 at 4.5 eV, 6.1 at 5.6 eV and 6.2 at 6.1 eV.", "The mean index rises by 0.1859 from 656 to 486 nm, for an Abbe number of 7.0, which doesn't count, since the crystal absorbs at or near those wavelengths.", "Sunlight (AM1.5G) offers 7.8 mA/cm² above the band gap of 2.38 eV, of which a film 500 nm thick on a mirror, with no reflection at its front, absorbs 7.6. With only the radiative loss of a perfect absorber with that gap, a film's efficiency would be 14.5%.", "The order of its spins splits polarisations that the given structure makes alike, so the spread of the onsets is unsure, and the birefringence may owe something to that order."]}, "run_times": {"this_property": ["HSE06 single point with band energies (32 atoms, 6 k-points, bands at 7 k-points, spin-polarised): 2.4 min on 32 vCPUs (Intel Xeon).", "r²SCAN+rVV10 single point with independent-particle optics (32 atoms, 60 k-points, 344 bands, k·p interpolation between the k-points, spin-polarised): 8.6 min on 16 vCPUs (Intel Xeon).", "r²SCAN+rVV10 single point with independent-particle optics (32 atoms, 60 k-points, 1 k-point for the optics, 71 empty bands, spin-polarised): 2.7 min on 16 vCPUs (Intel Xeon).", "Together these used 4.3 vCPU-hours."]}}